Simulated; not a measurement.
{"series": "Steps on Ru(10-10)", "what_changes": "the step's direction", "about": "These values are gathered from the members' own records, and the series may have further members that aren't given here. A pair of members is compared in the methods that have both. The methods disagree on it if two put it in opposite orders, each by more than any stated margin, and it's otherwise too close to tell if one is within that margin. Signs are counted likewise. A percentage is null where the mean size is within the margin. Agreement between methods doesn't show that they're right.", "quantities": [{"quantity": "the step's energy with the widest terraces calculated, in meV/Å", "methods_and_checks": ["Single points in VASP on PBEsol's structures, each stretched to the method's own bulk lattice, at 0 K and with no reconstruction. The slabs are about 18 Å thick, with 0.3 eV of smearing. The method missed our check against eight measured ratios of step energies, with a median error of 14% in r²SCAN+rVV10."], "members": [{"member": "the step along [-12-10]", "note": "Of the (40-41) face: In r²SCAN+rVV10, spin lowers the thinner slab by 19 meV for each period of step, so that method's values, which are without spin, aren't of its lowest state. The other methods weren't tried with spin. Of the (2-1-10) face: In r²SCAN+rVV10, spin lowers the thinner slab by 94 meV for each period of step, so that method's values, which are without spin, aren't of its lowest state. The other methods weren't tried with spin. Of the (3-1-20) face: In r²SCAN+rVV10, spin lowers the thinner slab by 171 meV for each period of step, so that method's values, which are without spin, aren't of its lowest state. The other methods weren't tried with spin. Of the second ending: In r²SCAN+rVV10, spin lowers the thinner slab by 36 meV for each period of step, so that method's values, which are without spin, aren't of its lowest state. The other methods weren't tried with spin. Of the (4-1-30) face: In r²SCAN+rVV10, spin lowers the thinner slab by 116 meV for each period of step, so that method's values, which are without spin, aren't of its lowest state. The other methods weren't tried with spin. Of the second ending: In r²SCAN+rVV10, spin lowers the thinner slab by 42 meV for each period of step, so that method's values, which are without spin, aren't of its lowest state. The other methods weren't tried with spin. Of the (6-1-50) face: In r²SCAN+rVV10, spin lowers the thinner slab by 173 meV for each period of step, so that method's values, which are without spin, aren't of its lowest state. The other methods weren't tried with spin. Of the second ending: In r²SCAN+rVV10, spin lowers the thinner slab by 79 meV for each period of step, so that method's values, which are without spin, aren't of its lowest state. The other methods weren't tried with spin.", "PBEsol": 97.9, "RPBE": 77.9, "LDA": 102.9}, {"member": "the step along [0001]", "note": "Of the (40-41) face: In r²SCAN+rVV10, spin lowers the thinner slab by 19 meV for each period of step, so that method's values, which are without spin, aren't of its lowest state. The other methods weren't tried with spin. Of the (2-1-10) face: In r²SCAN+rVV10, spin lowers the thinner slab by 94 meV for each period of step, so that method's values, which are without spin, aren't of its lowest state. The other methods weren't tried with spin. Of the (3-1-20) face: In r²SCAN+rVV10, spin lowers the thinner slab by 171 meV for each period of step, so that method's values, which are without spin, aren't of its lowest state. The other methods weren't tried with spin. Of the second ending: In r²SCAN+rVV10, spin lowers the thinner slab by 36 meV for each period of step, so that method's values, which are without spin, aren't of its lowest state. The other methods weren't tried with spin. Of the (4-1-30) face: In r²SCAN+rVV10, spin lowers the thinner slab by 116 meV for each period of step, so that method's values, which are without spin, aren't of its lowest state. The other methods weren't tried with spin. Of the second ending: In r²SCAN+rVV10, spin lowers the thinner slab by 42 meV for each period of step, so that method's values, which are without spin, aren't of its lowest state. The other methods weren't tried with spin. Of the (6-1-50) face: In r²SCAN+rVV10, spin lowers the thinner slab by 173 meV for each period of step, so that method's values, which are without spin, aren't of its lowest state. The other methods weren't tried with spin. Of the second ending: In r²SCAN+rVV10, spin lowers the thinner slab by 79 meV for each period of step, so that method's values, which are without spin, aren't of its lowest state. The other methods weren't tried with spin.", "r²SCAN+rVV10": 260.4, "PBEsol": 256.4, "RPBE": 211.6, "LDA": 268.4}]}]}